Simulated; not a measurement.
{"formula": "MoFe2P12", "space_group": "Pbcn", "property": "Bader charges", "method": {"name": "r²SCAN, with Bader's analysis of the density", "program": "our DFT code", "known_error": "In our tests on over 100 crystals, our DFT code's and VASP's mean charges of an element differed by 0.01 e in the median, and by about 0.3 e at most, in perchlorates, where our DFT code's match a calculation with all the electrons."}, "notes": ["Sites are numbered by element in the order of the structure's list, and are given only where an element's atoms differ by 0.05 e or more.", "A Bader charge is not an oxidation state: in a salt it's usually smaller, and in an alloy it also counts how the atoms share the space.", "Our own script averages the atoms' charges, and gives any maximum of the density on a bond between two like atoms of a non-metal or metalloid to those atoms.", "The remaining notes are on the crystal's structure and ground state.", "r²SCAN puts the magnetic metals Cr, Fe and Co too low in energy beside many of their compounds, so one that has been made can seem unstable, most of all where that element is among its competing phases."], "caution": "The crystal's structure or ground state is in some doubt; see the notes after the results.", "structure": {"cell": {"a": 13.734, "b": 5.676, "c": 11.102}, "sites": [["Mo", "4c", 0, 0.1001, 0.25], ["Fe", "8d", 0.1505, 0.3961, 0.5417], ["P", "8d", 0.0081, 0.2461, 0.6012], ["P", "8d", 0.0872, 0.4381, 0.3559], ["P", "8d", 0.0917, 0.235, 0.0609], ["P", "8d", 0.1686, 0.016, 0.8044], ["P", "8d", 0.1893, 0.3807, 0.7295], ["P", "8d", 0.2025, 0.0315, 0.5002]], "relaxed_in": "r²SCAN", "starting_structure": "a measured one from the Crystallography Open Database"}, "values": {"mean_charges_e": {"Mo": 0.97, "Fe": 0.33, "P": -0.14}, "charges_of_unlike_sites_e": {"P1": -0.19, "P2": -0.18, "P3": -0.21, "P4": -0.15, "P5": -0.02, "P6": -0.06}, "mean_basin_volumes_Å3": {"Mo": 13.5, "Fe": 9.9, "P": 15.3}}, "ground_state": {"method": "r²SCAN", "program": "our DFT code", "energy_above_hull_meV_per_atom": 3, "magnetic_order": "none"}, "notes_on_the_results": {"notes": ["The remaining notes are on the crystal's structure and ground state.", "In r²SCAN, a gap as narrow as this crystal's is often half the real one, or less."]}, "run_times": {"this_property": ["Our DFT code, r²SCAN single point with Bader charges (60 atoms, 60 k-points): 85 s on 16 vCPUs (AMD EPYC)."]}}